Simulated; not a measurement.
{"formula": "K6H2Cl3F", "space_group": "C2/m", "property": "refractive index and optical absorption", "method": {"name": "r²SCAN+rVV10 by independent particles, moved to HSE06's gap, without excitons, local fields, phonons or spin–orbit coupling", "program": "dft", "known_error": "In our tests on 54 crystals with direct gaps over 1.2 eV, it missed the refractive index measured below the gap by 3% on average, while Abbe numbers were about a quarter too high, and absorption near the edge was often only half the measured."}, "notes": ["The onsets rest on HSE06's gap, which is too narrow in such halides, and leave out excitons, which lower a real edge and so take back part of that error. In our tests on five, that gap lay from 1.5 eV under the measured edge of absorption to 0.3 above it.", "Coordinates of k are in the reciprocal axes of the conventional cell.", "The remaining notes are on the crystal's structure and ground state.", "The gap in r²SCAN+rVV10 is typically 20 to 30% too narrow, by our tests."], "structure": {"cell": {"a": 18.163, "b": 4.146, "c": 8.345, "beta": 103.83}, "sites": [["K", "4i", 0.1561, 0, 0.5946], ["K", "4i", 0.1724, 0, 0.0693], ["K", "4i", 0.4956, 0, 0.2749], ["H", "4i", 0.3355, 0, 0.1702], ["Cl", "2a", 0, 0, 0], ["Cl", "4i", 0.3319, 0, 0.6652], ["F", "2c", 0, 0, 0.5]], "relaxed_in": "r²SCAN+rVV10", "starting_structure": "a calculated one from the Alexandria database"}, "values": {"refractive_index_at_long_wavelengths": 1.54, "electronic_permittivity": 2.39, "refractive_index_at_589_nm": 1.57, "birefringence_at_long_wavelengths": 0.007, "birefringence_at_589_nm": 0.006, "abbe_number": 36, "onset_of_direct_absorption_at_1_per_μm_eV": 5.49, "onset_above_band_gap_eV": 0.2, "onset_of_direct_absorption_at_10_per_μm_eV": 5.68, "direct_absorption_at_589_nm_per_μm": 0, "efficiency_of_an_ideal_solar_cell_0.5_μm_thick_by_direct_absorption_percent": 0.0}, "ground_state": {"method": "r²SCAN+rVV10", "program": "dft", "energy_above_hull_meV_per_atom": 26, "magnetic_order": "none"}, "notes_on_the_results": {"notes": ["Every transition is moved up by 0.74 eV, which makes the least direct gap 5.49 eV, as in HSE06. The band gap in HSE06 is 5.29 eV, and without phonons nothing is absorbed between the two.", "The transition across r²SCAN+rVV10's least direct gap, at a point near k = (0.69, 0, −0.38), is weak: its Kane energy 2|p|²/m is 0.88 eV, as a mean over polarisations. The first transition at that point whose mean Kane energy is 1 eV or more lies 0.48 eV higher.", "Some polarisation reaches 1 per μm at 5.49 eV, and at 5.64 eV all of them do, a spread of 0.15 eV. The first polarisation lies at 44° from c and the last along b, 90° apart.", "Up to 12 eV, the mean ε₂, smoothed by 0.1 eV, has peaks of 2.2 at 6.0 eV, 1.3 at 6.9 eV and 2.6 at 9.1 eV."]}, "run_times": {"this_property": ["HSE06 single point with band energies (12 atoms, 25 k-points, bands at 8 k-points): 34 s on 16 vCPUs (Intel Xeon).", "r²SCAN+rVV10 single point with independent-particle optics (12 atoms, 60 k-points, 30-point k-mesh for the optics, 98 bands, k·p interpolation between the k-points): 61 s on 4 vCPUs (Intel Xeon).", "r²SCAN+rVV10 single point with independent-particle optics (12 atoms, 60 k-points, 1 k-point for the optics, 32 empty bands): 39 s on 4 vCPUs (Intel Xeon).", "Together these used 16 vCPU-minutes."]}}